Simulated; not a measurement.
{"material": "amorphous SiO₂/largely crystalline HfO₂ with an oxide layer of 75% Zr and 25% Ti", "family": "dipole layers between amorphous silica and largely crystalline hafnia", "design": {"dopant": "Zr", "codopant": "Ti", "share": 25}, "added_cations_1e14_per_cm2": {"Ti": 1.81, "Zr": 5.44}, "method": "Learned potentials made this structure. NEP89 quenched the two films, and PET-MAD relaxed them, and then, with every mass set to 25 u, melted the middle of the stack at 5000 K, held it at 3200 K for 4.5 ps, cooled it to 1400 K in 9 ps and then to 100 K, and relaxed it. r²SCAN at 500 eV (PAW, Γ point, dipole correction) then relaxed it for up to 12 steps, towards 0.12 eV/Å. Atoms tagged 0 stayed where the potentials put them, and those tagged 2 moved as one body. The undoped stacks' and crystalline oxides' values were calculated beforehand in the DFT code, with the same PAW files. A threshold shift is the vacuum step of a blank, which is the same stack with a layer of HfO₂, less this stack's.", "check_against_measurements": "This method missed its check: for six elements, differences between mean shifts were 0.32 V off, where 0.25 was allowed and predicting no change gives 0.44. That supports a large change's direction, and not its size. The other quantities are unchecked. Measured with Ti alone, in other stacks: about +0.25 V for 1 nm of its oxide (Maeng et al., Applied Physics Letters 96, 082905, 2010). No measured shift was compared for Zr.", "limits": "There is no silicon channel, gate metal or fixed charge, and the layer was put at the interface by hand. The potentials have no explicit long-range electrostatics. PET-MAD's energies favour large dipoles more than r²SCAN's do, so it probably exaggerates differences between layers. The slab's free faces can set its gap. The melt's height is fixed by an assumed volume for each oxide, which the added thickness mostly repeats.", "note": "This is one small glass. Its step scatters from glass to glass by 0.6 to 1.2 V, depending on the layer, so only the mean of many is a prediction. A state's shares are as the DFT code divides it among the atoms, and another division would give other shares.", "zero_of_the_shifts": "The blank only adds HfO₂ to HfO₂, which should shift nothing, yet its vacuum step lies 0.26 ± 0.05 V from that of the stack with no layer, for an unknown cause. So the zero of these shifts is unsure by about that much, and those from the blank were mostly more negative than the measured ones. This layer's mean shift is negative from the blank and positive from the stack with no layer, so the calculation doesn't show which way it moves a threshold.", "threshold_shift_of_all_cells_V": {"mean": -0.047, "standard_error": 0.061, "cells": 127, "mean_from_the_stack_with_no_layer": 0.218}, "r2SCAN": {"vacuum_step_hafnia_less_silica_eV": -1.174, "slab_gap_eV": 3.316, "highest_filled_state_shares": {"O": 0.94, "Si": 0.0, "Hf": 0.03, "Zr": 0.02, "Ti": 0.0}, "lowest_empty_state_shares": {"O": 0.25, "Si": 0.0, "Hf": 0.03, "Zr": 0.06, "Ti": 0.66}, "threshold_shift_V": -0.116, "largest_force_left_eV_per_angstrom": 0.544, "dopants": {"Ti": {"effective_coordination_number": 4.11, "oxygen_bond_angstrom": 1.844, "share_of_its_oxygens_on_Si": 0.22, "share_of_its_oxygens_on_Hf": 0.33}, "Zr": {"effective_coordination_number": 4.82, "oxygen_bond_angstrom": 2.069, "share_of_its_oxygens_on_Si": 0.48, "share_of_its_oxygens_on_Hf": 0.32}}, "Si_O_Si_bridges": 42, "oxygens_on_one_Si": 13, "O_O_bonds": 0}, "structure_from_the_learned_potentials": {"cell_angstrom": [10.5, 10.5, 29.0], "elements": "O O O Si O Si Si Si Si O O O Si O O Si O O Si O Si O O Si O Si O Si O Si O O O O O Si O O Si O Si O O O O O O Si O O O O O O O Si O Si Si Si Si O Si O O O O O Si O O O O Hf O Hf Hf O O O O O O O O O Hf Hf O O O Hf O Hf O O O O Hf O Hf O O O Hf O Hf Hf O O O O Hf Hf Hf O Hf Hf O Hf O O O Hf Hf Hf O O O Hf O Hf O O O O O O O O Hf O O O Zr O O Zr O O Zr Ti O O O O O O Zr O O Zr O Zr O O O Ti", "tags": "101001111001011111000011000010001111110101010010000100011110101101010100221221221222211121211122222122112111212212211112111122121221112121111222111111111111111111111111", "positions_angstrom": [[2.413, 5.112, 10.338], [8.64, 5.703, 7.522], [2.325, 9.82, 9.07], [5.654, 4.928, 6.712], [6.681, 10.021, 8.822], [6.359, 1.097, 9.043], [1.558, 2.713, 14.048], [1.758, 6.318, 11.223], [1.378, 4.652, 9.188], [6.353, 4.644, 8.159], [8.553, 8.902, 7.404], [1.551, 2.634, 12.414], [1.719, 0.686, 8.503], [5.403, 1.257, 10.372], [4.555, 6.615, 14.2], [8.664, 0.884, 10.686], [5.839, 9.441, 11.527], [8.93, 4.362, 12.38], [2.967, 1.622, 5.934], [2.766, 3.223, 5.623], [8.082, 9.222, 8.901], [2.188, 3.916, 7.992], [7.279, 7.962, 9.808], [1.067, 1.407, 11.444], [8.873, 7.211, 5.375], [7.969, 4.474, 8.369], [9.904, 9.843, 5.363], [2.728, 4.519, 6.577], [7.056, 6.29, 15.008], [0.227, 0.651, 5.904], [0.451, 7.987, 6.745], [4.494, 1.259, 5.441], [5.744, 0.964, 15.88], [9.102, 10.004, 9.884], [8.347, 4.779, 9.912], [2.963, 8.374, 9.294], [1.526, 1.541, 9.874], [6.104, 9.12, 15.511], [8.563, 2.838, 5.981], [1.509, 0.076, 12.237], [8.208, 5.837, 5.951], [7.786, 1.723, 9.581], [2.876, 1.287, 7.528], [7.599, 0.719, 11.924], [8.455, 3.114, 7.595], [5.592, 3.574, 5.847], [0.136, 6.047, 11.344], [9.53, 8.482, 6.191], [0.432, 0.506, 7.52], [6.58, 5.996, 5.904], [1.726, 0.815, 5.242], [2.104, 7.732, 10.505], [4.114, 5.325, 6.838], [0.811, 6.047, 8.531], [7.326, 1.817, 5.566], [3.999, 7.215, 12.822], [5.173, 7.047, 11.647], [5.786, 8.143, 10.56], [4.769, 9.978, 16.134], [1.43, 6.865, 7.279], [5.95, 0.517, 11.724], [1.761, 5.754, 6.128], [9.625, 4.764, 10.966], [0.157, 3.9, 9.965], [8.563, 4.352, 5.296], [2.612, 6.352, 12.59], [5.712, 1.647, 7.68], [4.563, 8.354, 9.508], [5.797, 2.002, 6.109], [8.196, 9.177, 13.88], [2.737, 7.598, 7.909], [9.898, 2.016, 5.6], [8.254, 3.062, 21.945], [9.728, 10.061, 23.329], [9.026, 7.978, 16.484], [9.73, 3.061, 23.329], [1.891, 8.31, 22.226], [6.881, 8.225, 20.046], [0.524, 4.809, 23.697], [3.004, 6.56, 21.942], [4.209, 2.659, 17.422], [5.725, 6.562, 21.748], [8.583, 1.312, 23.758], [3.332, 4.811, 23.756], [8.252, 6.564, 21.946], [1.814, 10.147, 18.131], [5.624, 3.022, 19.592], [8.308, 8.319, 18.454], [0.523, 8.311, 23.7], [9.67, 1.265, 19.981], [5.724, 10.061, 21.748], [2.97, 8.423, 18.214], [6.8, 4.861, 19.987], [0.391, 6.704, 19.634], [0.477, 3.06, 21.741], [5.772, 1.31, 23.705], [3.006, 3.061, 21.941], [8.583, 8.313, 23.758], [4.478, 3.06, 23.332], [1.168, 7.429, 17.856], [7.141, 1.312, 22.233], [3.33, 1.312, 23.755], [1.702, 1.286, 20.09], [4.398, 10.259, 17.806], [7.143, 4.812, 22.232], [3.973, 8.395, 16.394], [5.409, 6.476, 19.563], [0.347, 10.055, 19.624], [0.475, 10.06, 21.742], [7.039, 10.049, 18.207], [0.475, 6.561, 21.743], [8.584, 4.814, 23.757], [5.622, 10.048, 19.618], [7.139, 8.312, 22.235], [1.893, 4.809, 22.226], [3.498, 0.123, 15.301], [3.179, 4.564, 17.622], [8.315, 1.218, 18.515], [6.52, 3.542, 14.436], [4.475, 10.06, 23.332], [1.72, 8.315, 20.103], [4.727, 4.761, 16.261], [1.817, 5.382, 16.385], [8.01, 4.767, 18.06], [1.892, 1.311, 22.225], [9.728, 6.561, 23.329], [9.459, 10.011, 18.146], [5.772, 4.81, 23.702], [8.778, 4.188, 16.21], [4.476, 6.56, 23.332], [5.727, 3.06, 21.747], [2.97, 1.309, 18.412], [4.411, 1.331, 19.808], [6.621, 6.57, 17.879], [3.33, 8.311, 23.754], [4.327, 4.568, 19.45], [0.523, 1.312, 23.697], [6.932, 1.287, 20.119], [1.34, 4.898, 19.994], [9.245, 6.361, 18.485], [0.407, 2.998, 19.601], [3.003, 10.061, 21.942], [8.252, 10.062, 21.945], [5.771, 8.311, 23.707], [5.198, 6.738, 16.003], [0.303, 3.64, 14.601], [9.552, 6.43, 14.451], [8.21, 4.633, 14.291], [5.508, 0.951, 13.202], [9.652, 8.354, 19.976], [2.173, 9.826, 14.008], [8.286, 7.693, 14.882], [9.233, 3.903, 19.283], [8.557, 1.456, 15.087], [6.987, 2.913, 18.082], [3.076, 3.025, 14.537], [9.965, 2.06, 17.502], [1.254, 8.331, 14.971], [7.086, 0.254, 14.401], [9.94, 1.538, 11.344], [4.396, 8.378, 19.67], [0.543, 6.824, 15.946], [3.529, 8.744, 13.076], [4.896, 2.822, 15.356], [1.003, 1.324, 14.817], [3.892, 6.513, 18.034], [1.863, 3.024, 18.16], [9.993, 2.304, 15.723]]}, "structure_after_r2SCAN": {"cell_angstrom": [10.5, 10.5, 29.0], "elements": "O O O Si O Si Si Si Si O O O Si O O Si O O Si O Si O O Si O Si O Si O Si O O O O O Si O O Si O Si O O O O O O Si O O O O O O O Si O Si Si Si Si O Si O O O O O Si O O O O Hf O Hf Hf O O O O O O O O O Hf Hf O O O Hf O Hf O O O O Hf O Hf O O O Hf O Hf Hf O O O O Hf Hf Hf O Hf Hf O Hf O O O Hf Hf Hf O O O Hf O Hf O O O O O O O O Hf O O O Zr O O Zr O O Zr Ti O O O O O O Zr O O Zr O Zr O O O Ti", "tags": "101001111001011111000011000010001111110101010010000100011110101101010100221221221222211121211122222122112111212212211112111122121221112121111222111111111111111111111111", "positions_angstrom": [[2.455, 5.121, 10.315], [8.64, 5.703, 7.522], [2.269, 9.804, 9.055], [5.654, 4.928, 6.712], [6.681, 10.021, 8.822], [6.404, 1.11, 9.033], [1.986, 2.685, 13.856], [1.804, 6.329, 11.194], [1.422, 4.667, 9.167], [6.353, 4.644, 8.159], [8.553, 8.902, 7.404], [1.836, 2.549, 12.244], [1.719, 0.686, 8.503], [5.467, 1.302, 10.364], [4.788, 6.34, 13.917], [8.764, 0.863, 10.668], [5.936, 9.48, 11.499], [9.18, 4.126, 12.217], [2.967, 1.622, 5.934], [2.766, 3.223, 5.623], [8.082, 9.222, 8.901], [2.188, 3.916, 7.992], [7.293, 7.962, 9.762], [1.205, 1.295, 11.426], [8.873, 7.211, 5.375], [7.969, 4.474, 8.369], [9.904, 9.843, 5.363], [2.728, 4.519, 6.577], [7.453, 6.211, 14.484], [0.227, 0.651, 5.904], [0.451, 7.987, 6.745], [4.494, 1.259, 5.441], [6.301, 0.757, 15.645], [9.13, 9.969, 9.879], [8.386, 4.783, 9.893], [2.978, 8.401, 9.271], [1.56, 1.532, 9.853], [6.587, 9.019, 14.93], [8.563, 2.838, 5.981], [1.693, -0.022, 12.208], [8.208, 5.837, 5.951], [7.865, 1.691, 9.568], [2.876, 1.287, 7.528], [7.676, 0.754, 11.907], [8.455, 3.114, 7.595], [5.592, 3.574, 5.847], [0.18, 6.033, 11.25], [9.53, 8.482, 6.191], [0.432, 0.506, 7.52], [6.58, 5.996, 5.904], [1.726, 0.815, 5.242], [2.163, 7.739, 10.497], [4.114, 5.325, 6.838], [0.811, 6.047, 8.531], [7.326, 1.817, 5.566], [4.112, 7.136, 12.711], [5.19, 7.036, 11.456], [5.805, 8.209, 10.487], [5.312, 9.787, 15.756], [1.43, 6.865, 7.279], [5.996, 0.565, 11.718], [1.761, 5.754, 6.128], [9.728, 4.724, 10.842], [0.213, 3.851, 9.864], [8.563, 4.352, 5.296], [2.651, 6.36, 12.562], [5.712, 1.647, 7.68], [4.575, 8.498, 9.459], [5.797, 2.002, 6.109], [8.756, 9.22, 13.451], [2.737, 7.598, 7.909], [9.898, 2.016, 5.6], [9.001, 2.798, 21.452], [10.475, 9.797, 22.837], [9.306, 8.072, 15.94], [10.477, 2.797, 22.837], [2.638, 8.047, 21.734], [7.6, 7.978, 19.568], [1.271, 4.545, 23.204], [3.751, 6.297, 21.449], [4.982, 2.467, 17.177], [6.472, 6.299, 21.255], [9.33, 1.049, 23.265], [4.079, 4.547, 23.263], [8.999, 6.3, 21.453], [2.479, 9.889, 17.715], [6.29, 2.748, 19.097], [8.963, 8.111, 17.944], [1.27, 8.048, 23.207], [10.356, 1.072, 19.477], [6.471, 9.798, 21.256], [3.626, 8.158, 17.86], [7.576, 4.632, 19.56], [1.021, 6.297, 19.106], [1.224, 2.797, 21.249], [6.519, 1.047, 23.212], [3.753, 2.798, 21.448], [9.33, 8.05, 23.266], [5.225, 2.796, 22.839], [1.866, 7.199, 17.463], [7.888, 1.049, 21.741], [4.078, 1.048, 23.262], [2.392, 1.06, 19.617], [5.07, 9.956, 17.463], [7.89, 4.548, 21.739], [4.548, 8.207, 15.961], [6.115, 6.245, 19.139], [1.029, 9.771, 19.165], [1.222, 9.796, 21.25], [7.696, 9.776, 17.705], [1.222, 6.298, 21.25], [9.331, 4.55, 23.264], [6.318, 9.781, 19.169], [7.886, 8.049, 21.742], [2.64, 4.546, 21.734], [3.936, 0.098, 15.231], [3.782, 4.347, 17.326], [8.964, 0.943, 18.005], [7.093, 3.189, 14.225], [5.222, 9.797, 22.84], [2.413, 8.021, 19.653], [5.236, 4.519, 15.866], [2.335, 5.141, 16.132], [8.755, 4.625, 17.796], [2.639, 1.048, 21.733], [10.475, 6.298, 22.836], [10.167, 9.79, 17.687], [6.52, 4.547, 23.209], [9.281, 4.008, 15.881], [5.223, 6.296, 22.839], [6.474, 2.797, 21.255], [3.671, 1.036, 17.975], [5.101, 1.068, 19.404], [7.369, 6.278, 17.472], [4.077, 8.047, 23.261], [5.104, 4.382, 19.056], [1.27, 1.048, 23.204], [7.638, 0.996, 19.61], [2.322, 4.654, 19.452], [10.07, 6.24, 17.504], [1.103, 2.799, 19.124], [3.75, 9.798, 21.449], [8.999, 9.798, 21.452], [6.518, 8.047, 23.214], [5.682, 6.482, 15.602], [0.729, 3.62, 14.354], [9.979, 6.3, 14.152], [8.587, 4.545, 14.061], [5.613, 1.049, 13.181], [10.35, 7.991, 19.426], [2.448, 9.783, 14.002], [8.727, 7.656, 14.375], [10.291, 4.375, 19.077], [9.07, 1.148, 15.285], [7.826, 2.75, 17.767], [3.499, 2.966, 14.296], [10.526, 2.213, 17.301], [1.565, 8.27, 14.869], [7.64, 0.212, 14.147], [10.062, 1.412, 11.398], [5.105, 8.098, 19.286], [0.989, 6.527, 15.681], [3.773, 8.676, 13.052], [5.366, 2.521, 14.976], [1.438, 1.317, 14.673], [4.588, 6.3, 17.602], [2.531, 2.714, 17.675], [10.435, 2.319, 15.526]]}, "run_times": ["melt and quench of 2 cells with the learned potential PET-MAD, 64 runs (168 atoms): 2,771 to 4,837 s each on 4 vCPUs (AMD EPYC, Intel Xeon).", "r²SCAN relaxation, 128 runs (168 atoms): 106 to 725 s each on 16 vCPUs (AMD EPYC, Intel Xeon).", "HSE06 single point, 4 runs (168 atoms): 511 to 561 s each on 16 vCPUs (AMD EPYC)."]}